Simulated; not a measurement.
{"property": "adsorption energy", "adsorbate": "C2H4", "adsorbate_name": "ethylene", "adsorbate_formula": "C2H4", "surface": "bare rutile TiO₂(110)", "series": ["Adsorption of C2H4 on rutile TiO₂(110), changing how the surface is ended"], "definition": "The energy of the slab with one adsorbate, less those of the relaxed clean slab and the free adsorbate, so that a negative one means binding. It has no zero-point, thermal or spin–orbit term.", "method": "Plane-wave PAW DFT, with a dipole correction and Gaussian smearing of 0.01 eV, extrapolated to none. r²SCAN+rVV10 relaxed the slabs at a cutoff of 570 eV with a shifted 2×2 mesh. rev-vdW-DF2, RPBE-D3, HSE06-D3 and ωB97M-V are self-consistent single points on those structures, at 510 eV (570 for ωB97M-V). D3 is the dftd3 library's, with zero damping for RPBE and Becke–Johnson damping for HSE06. The free adsorbate is in a box, at Γ. The DFT code's cutoffs are the middle of a smooth edge, and its single points have its search for lower electronic states. The slab's runs have no spin, and that with the adsorbate was tested for a magnetic state.", "slab": "The slab was cut from the bulk crystal, with 3 trilayers, of which the lowest is held. Its back has split water, which stands in for the crystal below. Its cell has 78 O, 12 H and 36 Ti, and one adsorbate on one side, which is 0.87 per nm².", "search": "The learned potential PET-MAD with D3 proposed poses from 80 starts and 48 further moves. DFT took a few steps in 10 trials, and went on to relax 5. The search was for the whole molecule, and didn't look for its reactions, whose products may lie much lower. Starts were put in contact, so a barrier may lie between the gas and a structure here.", "known_errors": "Against 25 measured energies of small molecules on bare MgO, TiO₂ and ZnO, r²SCAN+rVV10 passed our check. It missed them by 0.12 eV on average (20% of their mean), always binding too strongly, and changes between like cases by 0.08 eV (23%). The other methods' errors in the energies were 9% in rev-vdW-DF2, 17% in RPBE-D3, 24% in HSE06-D3 and 19% in ωB97M-V. In 76 adsorptions of molecules on silicon and, less often, its oxide and nitride, mostly weak ones, the mean differences from our values corrected to CCSD(T) were 8% (0.05 eV) for r²SCAN+rVV10, 10% for rev-vdW-DF2, 12% for ωB97M-V, 15% for RPBE-D3 and 17% for HSE06-D3. In 70 random cases, two searches that were at least as thorough as this one differed by over 0.05 eV in five (by up to 1.2 eV, or about 50%), and in a sixth only one of them found a minimum with the molecule whole. So a lower structure is missed in a few per cent or more. In 25 cases, 1.3 to 2 times the area moved the energy by 0.02 eV on average (1%), and 0.19 at most. In 27 cases on nine crystalline faces, a slab half as thick again moved it by 0.01 eV on average (1%) and 0.08 at most, but on rutile TiO₂(110) the thickness moved it by up to 0.3 eV (12%).", "notes": ["Binding on this face swings with the number of layers. On the bare slab, split water is bound about 0.1 eV (8%) more strongly than the mean for six and seven layers, and NH₃ within 2% of it. The slab's highest filled level lies in its lower half, about 0.3 eV inside the upper half's gap."], "adsorption_energy_eV": {"r²SCAN+rVV10": -0.62, "rev-vdW-DF2": -0.51, "RPBE-D3": -0.59, "HSE06-D3": -0.69, "ωB97M-V": -0.65}, "agreement": "The 5 functionals agree on the sign. They span 0.18 eV, or 29% of r²SCAN+rVV10's value.", "log10_of_the_desorption_rate_per_s": {"about": "Only an estimate, which takes the binding energy for the barrier. Its prefactor of 1e15 per second is assumed, and could be off by two or three powers of ten. Each 0.1 eV of error in the energy is about another, and r²SCAN+rVV10 mostly binds too strongly, so the true rate is probably higher, and may lie outside the range. A reaction may come first.", "150 °C": {"r²SCAN+rVV10": 8, "range_over_the_functionals": [7, 9]}, "300 °C": {"r²SCAN+rVV10": 10, "range_over_the_functionals": [9, 11]}}, "in_r²SCAN+rVV10": {"geometry": {"about": "A bond here is a distance within 0.4 Å of the sum of two covalent radii, or 0.3 Å with H, and a partial one within about 0.7 Å.", "binding": "Its C is near enough to the surface's Ti for a long or partial bond.", "bonds_to_the_surface": {"adsorbate C (which had bonds to 1 C and 2 H) to surface Ti (which had bonds to 5 O)": {"ang": [2.93], "bond_index_ICOBI": [0.08]}}, "height_of_its_lowest_C_over_the_outermost_O_ang": 1.5, "its_most_changed_bonds_free_and_adsorbed_ang": {"C–C": [[1.325, 1.333]], "C–H": [[1.083, 1.085], [1.084, 1.083], [1.084, 1.085], [1.083, 1.083]]}, "angles_free_and_adsorbed_deg": {"at its bonded C": [[116.7, 121.7, 121.7], [117.7, 120.4, 121.8]]}, "largest_move_in_the_slab_but_for_H_ang": {"Ti": 0.08}, "shortest_distance_to_its_periodic_images_ang": 8.26}, "parts_of_the_energy_eV": {"straining_the_slab": 0.09, "straining_the_adsorbate": 0.01, "joining_the_two_in_those_shapes": -0.72}, "rVV10's_term_within_the_whole_eV": -0.23, "bader_charges_e": {"net_on_the_adsorbate's_atoms": 0.06, "at_its_closest_bonds_before_and_after": {"adsorbate C (which had bonds to 1 C and 2 H)": [-0.03, -0.08], "surface Ti (which had bonds to 5 O)": [2.33, 2.33]}}, "dipole_of_the_free_adsorbate_debye": 0.0, "shift_of_the_vacuum_level_on_adsorption_eV": -0.31, "vibrations": {"about": "Harmonic and unscaled. The slab is fixed. Modes against the surface are rough, and those under 100 cm⁻¹ aren't listed.", "free_per_cm": [3224, 3194, 3133, 3119, 1683, 1470, 1380, 1245, 1078, 973, 967, 831], "adsorbed_per_cm": [3228, 3203, 3118, 3113, 1652, 1459, 1373, 1254, 1088, 1027, 1008, 839, 356, 201, 147], "change_of_zero_point_energy_on_adsorption_eV": 0.06}, "other_relaxed_structures": [{"binding": "2 of its C are each bonded to 1 O of the surface.", "closest_bonds": ["adsorbate C (which had bonds to 1 C and 2 H) to surface O (which had bonds to 2 Ti), 1.42 Å", "adsorbate C (which had bonds to 1 C and 2 H) to surface O (which had bonds to 2 Ti), 1.42 Å"], "energy_from_the_same_zero_eV": -0.08}], "structure": {"about": "In Å, from the slab's nearest atom, with z along the outward normal.", "cell_ang": [[10.972, 0.0, 0.0], [3.312, 10.46, 0.0], [0.0, 0.0, 31.0]], "adsorbate": ["C -2.56 2.46 1.50", "C -1.25 2.72 1.50", "H -3.30 3.26 1.52", "H -2.92 1.44 1.53", "H -0.52 1.93 1.52", "H -0.90 3.75 1.53"], "nearest_atoms_of_the_slab": ["O 0.00 0.00 0.00", "O -3.81 5.20 0.00", "O -3.84 2.71 -1.15", "O 0.03 2.49 -1.16", "O -1.42 4.47 -1.13", "O -2.39 0.73 -1.14", "Ti -1.91 2.60 -1.35", "O -6.19 3.47 0.00", "O 2.38 1.73 0.00", "Ti 1.21 0.85 -1.07", "Ti -5.02 4.35 -1.07", "Ti -4.29 0.86 -1.45", "Ti 0.48 4.34 -1.45", "O -2.37 -1.75 0.01", "O -1.44 6.95 0.01", "Ti -1.18 -0.89 -1.06", "Ti -2.63 6.09 -1.06"]}}, "orbital_levels_from_the_vacuum_eV": {"about": "A thin slab's edges differ from a thick crystal's, and may be those of either face. An empty level within 1.2 eV of the vacuum is left out.", "r²SCAN+rVV10": {"clean_slab_over_the_whole_zone": {"highest_filled": -7.53, "lowest_empty": -5.3}, "free_adsorbate": {"highest_filled": -6.95}, "clean_slab_on_the_mesh": {"highest_filled": -7.59, "lowest_empty": -5.22}, "with_the_adsorbate_on_the_mesh": {"highest_filled": -7.28, "lowest_empty": -4.9, "shares_of_those_on_the_adsorbate": [0.0, 0.0]}}, "HSE06": {"clean_slab_over_the_whole_zone": {"highest_filled": -8.26, "lowest_empty": -4.88}, "free_adsorbate": {"highest_filled": -7.51}, "clean_slab_on_the_mesh": {"highest_filled": -8.33, "lowest_empty": -4.82}, "with_the_adsorbate_on_the_mesh": {"highest_filled": -8.02, "lowest_empty": -4.5, "shares_of_those_on_the_adsorbate": [0.0, 0.0]}}}, "runs_below": "They are those on the slab with its adsorbate, and any that ran out of memory. The references' had like inputs, and are left out with their warnings. The first steps were stopped after six on purpose, which the DFT code can call a failure.", "run_times": ["search for poses with the learned potential PET-MAD-S 1.6.0 and D3 (132 atoms): 1,427 s on 16 vCPUs (AMD EPYC).", "r²SCAN+rVV10 first steps from several poses in the DFT code, 3 runs (132 atoms): 1,189 to 3,709 s each on 8 vCPUs (Intel Xeon).", "r²SCAN+rVV10 relaxation, 5 runs (132 atoms): 117 to 1,417 s each on 8 vCPUs (AMD EPYC, Intel Xeon).", "r²SCAN+rVV10 forces at displaced structures, for vibrations, in the DFT code (132 atoms): 8,103 s on 8 vCPUs (Intel Xeon).", "r²SCAN+rVV10 single point, 4 runs (132 atoms): 656 to 1,817 s each on 16 vCPUs (AMD EPYC, Intel Xeon).", "r²SCAN+rVV10 relaxation (132 atoms): 707 s on 16 vCPUs (AMD EPYC).", "rev-vdW-DF2 and RPBE single points (132 atoms): 329 s on 8 vCPUs (Intel Xeon).", "HSE06 single point (132 atoms): 924 s on 16 vCPUs (AMD EPYC).", "run in the DFT code that needed more memory: 1,484 s on 16 vCPUs (AMD EPYC).", "ωB97M-V single point (132 atoms): 2,725 s on 32 vCPUs (AMD EPYC)."]}